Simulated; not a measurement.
{"formula": "PtBi2S", "space_group": "R-3m", "property": "orbital make-up of the electronic states", "method": {"name": "r²SCAN, with Löwdin's projections of the states", "program": "our DFT code", "known_error": "In our tests on 61 crystals, our DFT code and VASP agreed within 0.05 eV on a centre and 1 point on a share nine times in ten, but another choice of orbitals often changes a share by 10 to 60% of itself, and typically moves a centre by 0.1 eV, or by 0.3 for an early metal's d and 0.7 for a metal's p."}, "notes": ["Our DFT code projects the states on free atoms' orbitals, made orthogonal by Löwdin's method, and our own script averages over energy, so counts and shares are approximate.", "A shell's centre is the mean energy of the middle 80% of its filled states, over all its element's atoms, and its marks are the means around their 10% and 90% points. Its count includes its share of the bonds, so a formally empty shell has one too.", "Energies are from the Fermi level, and states are counted down to −12 eV, or −17 for Bi 6s, Bi 6p and S 3p. A shell may have gaps between its marks, so its centre is a mean and needn't be a level. Weight in a distant band can pull a mark far out, and the centre too.", "Densities of states are of both spins, and are converged to about 5%, except beside narrow peaks and in dips. Those at the Fermi level are averaged over about 0.1 eV, so beside a steep edge they take in its tail.", "The rest of the states lies in shells that aren't named, such as most elements' outer s, or in no orbital, as between the atoms. Most metals' empty p shells aren't projected on, so their neighbours' counts and shares take in part of that weight.", "These states are calculated without spin–orbit coupling, which would split Bi 6p and Pt 5d."], "values": {"filled_shells": {"Pt 5d": {"electrons_per_atom": 9.1, "centre_eV": -3.35, "lower_mark_eV": -4.8, "upper_mark_eV": -2.2}, "Bi 6s": {"electrons_per_atom": 1.9, "centre_eV": -10.89, "lower_mark_eV": -12.9, "upper_mark_eV": -4.5}, "Bi 6p": {"electrons_per_atom": 2.7, "centre_eV": -3.71, "lower_mark_eV": null, "upper_mark_eV": -0.6}, "S 3p": {"electrons_per_atom": 4.6, "centre_eV": -3.19, "lower_mark_eV": -5.9, "upper_mark_eV": -1.2}}, "states_at_the_fermi_level_per_eV_per_atom": 0.41, "mean_states_per_eV_per_atom_in_ranges_from_the_fermi_level": {"−1.5 to 0 eV": 0.38, "−0.3 to 0 eV": 0.41, "0 to 0.3 eV": 0.45, "0 to 1.5 eV": 0.51}, "shares_at_the_fermi_level_percent": {"Bi 6p": 61, "S 3p": 17, "Pt 5d": 11, "Bi 6s": 3, "the rest": 8}, "states_at_the_fermi_level_per_eV_per_atom_of_its_element": {"Pt 5d": 0.18, "Bi 6s": 0.025, "Bi 6p": 0.5, "S 3p": 0.29}}, "structure": {"cell": {"a": 3.909, "c": 21.789}, "sites": [["Pt", "3a", 0, 0, 0], ["Bi", "6c", 0, 0, 0.256], ["S", "3b", 0, 0, 0.5]], "relaxed_in": "r²SCAN", "starting_structure": "a calculated one from the Alexandria database"}, "ground_state": {"method": "r²SCAN", "program": "our DFT code", "energy_above_hull_meV_per_atom": 134, "magnetic_order": "none"}, "notes_on_the_results": {"notes": ["Part of Bi 6p lies far down, among the s bands, which pull its lower mark down to −7.7 eV, so that isn't given as a value.", "Within 1.5 eV of the Fermi level the density of states, per eV and atom and averaged over about 0.1 eV, is highest (0.67) at +1.15 eV. Within 1.5 eV of the Fermi level it is lowest (0.30) at −0.90 eV."]}, "run_times": {"this_property": ["Our DFT code, r²SCAN single point with density of states (4 atoms, 11×11×11 k-mesh, 20×20×20 k-mesh for the density of states): 11 s on 16 vCPUs (AMD EPYC)."]}}